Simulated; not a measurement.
{"formula": "SrCaTeSe", "space_group": "R3m", "property": "point defect", "of": {"defect": "La on Ca's site"}, "method": {"name": "DD-RSH-CAM supercell at one k-point, with the atoms held where r²SCAN+rVV10 left them after a search in PBEsol, and corrected for its size", "program": "VASP 6.6.1, with our DFT code for the band gap and the permittivities, and pydefect 0.10.1 for the correction", "known_error": "Seventeen donors' levels were 0.19 eV from measured ones on average, but the six deeper than 0.1 eV were 0.4 off and the worst 1.7."}, "notes": ["Charges from +1 to −1 were calculated, in a supercell of 48 atoms whose images lie 11.8 Å apart. There, at one mean-value k-point, away from Γ, VASP relaxed eleven defect structures with PBEsol, and then, with r²SCAN+rVV10, the best at each charge that the defect held. A relaxation stops, often at its first step in the second functional, once it is predicted to gain under 4 meV more in the first or 8 meV in the second, and that gain is counted. One that runs out of steps may have up to 50 meV left. The size correction (after Kumagai and Oba) uses a static permittivity of 10.8 to 10.9 by axis.", "Only the nearest neighbours are listed, so longer bonds may be left out.", "The remaining notes are on the crystal's structure and ground state.", "The gap in r²SCAN+rVV10 is typically 20 to 30% too narrow, by our tests.", "With spin–orbit coupling a gap in r²SCAN+rVV10 is usually too narrow, so it needn't be nearer the real one than the gap without."], "caution": "Some of these results are doubtful; see the notes after them.", "structure": {"cell": {"a": 4.442, "c": 21.86}, "sites": [["Sr", "3a", 0, 0, 0], ["Ca", "3a", 0, 0, 0.4895], ["Te", "3a", 0, 0, 0.2401], ["Se", "3a", 0, 0, 0.7486]], "relaxed_in": "r²SCAN+rVV10", "starting_structure": "a calculated one from the Alexandria database"}, "values": {"host_band_gap_eV": 2.91, "stable_charges": [1, 0], "transition_levels": [{"charges": "+1/0", "above_valence_band_eV": 2.66, "below_conduction_band_eV": 0.25}]}, "ground_state": {"method": "r²SCAN+rVV10", "program": "our DFT code", "energy_above_hull_meV_per_atom": 42, "magnetic_order": "none"}, "notes_on_the_results": {"notes": ["VASP then ran DD-RSH-CAM on three of the defect's structures and on the perfect cell, with the atoms held. Those are the states that were stable in r²SCAN or might become so, with any other spin that lay lowest in PBEsol but that neither of the two could hold, and the hybrid hasn't tested any other charge. The valence-band top is the perfect cell's highest level, moved by r²SCAN's step from its k-point to the true top, and the gap of 2.9 eV is DD-RSH-CAM's by our DFT code. These values leave out spin–orbit coupling, which narrows the ground state's gap by 0.24 eV. DD-RSH-CAM's share of exact exchange falls from 100% at short range to 19% at long range, which is the inverse of the crystal's electronic permittivity, and is half way between at 0.4 Å.", "As the Fermi level rises through the gap, the defect's charge goes from +1 to 0. (+1/0) lies 2.66 eV above the valence-band top and 0.25 eV below the conduction-band bottom. No negative state was found to be stable in the gap (though the crossing (0/−1) lies only 0.07 eV inside the conduction band).", "Counting from the valence-band top, the study from r²SCAN+rVV10's energies, in HSE06's gap of 2.4 eV, has (+1/0) shallow, about 0.043 eV from the conduction-band bottom by a hydrogen-like model.", "At a charge of +1, it has 3 Se at 3.02 Å and 3 Te at 3.17 Å, where Ca had 3 Se at 3.04 Å and 3 Te at 3.15 Å. At a charge of 0, with one unpaired electron and 52% of the atoms' spin on one La, it has 3 Se at 3.04 to 3.07 Å and 3 Te at 3.22 Å, where Ca had 3 Se at 3.04 Å and 3 Te at 3.15 Å.", "Where La has a partly filled d or f shell, its levels are less sure, since its structures and spins come from semilocal functionals, and a hybrid too can misplace such a shell. At a charge of −1 the extra electrons spread widely from each of the search's usual starting structures that settled in PBEsol, whose conduction band lies too low. So four distorted starting structures were relaxed again at a k-point where that band lies 0.27 eV higher. None gave a settled structure with those electrons localised in the gap. A DX centre isn't ruled out."]}, "run_times": {"this_property": ["Our DFT code, r²SCAN DFPT permittivity and Born charges with their ground state (4 atoms, 108 k-points, further k-points of its own for the field's response): 37 s on 4 vCPUs (AMD EPYC).", "Our DFT code, RPA@r²SCAN dielectric matrix at one q-point with its ground state (4 atoms, 4 k-points, 1,118 empty bands, 150 eV screening cutoff): 5 s on 16 vCPUs (AMD EPYC).", "Our DFT code, DD-RSH-CAM single point (4 atoms, 108 k-points): 13 s on 16 vCPUs (AMD EPYC).", "Our DFT code, r²SCAN single point, 2 runs (4 atoms): 6 s (108 k-points) and 10 s (338 k-points) on 4 vCPUs (AMD EPYC).", "Our DFT code, r²SCAN single point with band energies, 2 runs (4 atoms, 108 k-points): 8 s (bands at 8 k-points) and 13 s (bands at 69 k-points) on 4 vCPUs (AMD EPYC).", "Our DFT code, HSE06 single point (4 atoms, 108 k-points): 14 s on 16 vCPUs (AMD EPYC).", "Our DFT code, r²SCAN single point with band energies (4 atoms, 196 k-points, bands at 4 k-points): 7 s on 4 vCPUs (AMD EPYC).", "Our DFT code, r²SCAN DFPT Γ-point phonons, permittivity and Born charges with their ground state (4 atoms, 108 k-points, further k-points of its own for the field's response): 47 s on 4 vCPUs (AMD EPYC).", "pydefect, finite-size charge corrections, 14 runs: 2 to 3 s each on 4 vCPUs (AMD EPYC), summing to 29 s.", "Its runs, timed or not, include those on the perfect crystal, and the semilocal search for the defect's structures."]}}